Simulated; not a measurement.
{"formula": "Cu5Ga3", "space_group": "Cmcm", "property": "orbital make-up of the electronic states", "method": {"name": "r²SCAN, with Löwdin's projections of the states", "program": "our DFT code", "known_error": "In our tests on 61 crystals, our DFT code and VASP agreed within 0.05 eV on a centre and 1 point on a share nine times in ten, but another choice of orbitals often changes a share by 10 to 60% of itself, and typically moves a centre by 0.1 eV, or by 0.3 for an early metal's d and 0.7 for a metal's p."}, "notes": ["Our DFT code projects the states on free atoms' orbitals, made orthogonal by Löwdin's method, and our own script averages over energy, so counts and shares are approximate.", "A shell's centre is the mean energy of the middle 80% of its filled states, over all its element's atoms, and its marks are the means around their 10% and 90% points. Its count includes its share of the bonds, so a formally empty shell has one too.", "Energies are from the Fermi level, and states are counted down to −12 eV, or −17 for Ga 4s and Ga 4p. A shell may have gaps between its marks, so its centre is a mean and needn't be a level. Weight in a distant band can pull a mark far out, and the centre too.", "Densities of states are of both spins, and are converged to about 5%, except beside narrow peaks and in dips. Those at the Fermi level are averaged over about 0.1 eV, so beside a steep edge they take in its tail.", "The rest of the states lies in shells that aren't named, such as most elements' outer s, or in no orbital, as between the atoms. Most metals' empty p shells aren't projected on, so their neighbours' counts and shares take in part of that weight."], "values": {"filled_shells": {"Cu 3d": {"electrons_per_atom": 9.7, "centre_eV": -3.81, "lower_mark_eV": -5.1, "upper_mark_eV": -2.7}, "Ga 4s": {"electrons_per_atom": 1.3, "centre_eV": -7.35, "lower_mark_eV": -10.7, "upper_mark_eV": -1.7}, "Ga 4p": {"electrons_per_atom": 2.7, "centre_eV": -4.42, "lower_mark_eV": -8.8, "upper_mark_eV": -0.9}}, "states_at_the_fermi_level_per_eV_per_atom": 0.18, "mean_states_per_eV_per_atom_in_ranges_from_the_fermi_level": {"−1.5 to 0 eV": 0.26, "−0.3 to 0 eV": 0.18, "0 to 0.3 eV": 0.21, "0 to 1.5 eV": 0.26}, "shares_at_the_fermi_level_percent": {"Ga 4p": 48, "Cu 3d": 22, "Ga 4s": 15, "the rest": 16}, "states_at_the_fermi_level_per_eV_per_atom_of_its_element": {"Cu 3d": 0.064, "Ga 4s": 0.073, "Ga 4p": 0.24}}, "structure": {"cell": {"a": 8.167, "b": 6.089, "c": 8.167}, "sites": [["Cu", "4c", 0, 0.029, 0.25], ["Cu", "8f", 0, 0.2793, 0.522], ["Cu", "8g", 0.2289, 0.7424, 0.25], ["Ga", "4c", 0, 0.4541, 0.25], ["Ga", "8e", 0.2249, 0, 0]], "relaxed_in": "r²SCAN", "starting_structure": "a calculated one from the Alexandria database"}, "ground_state": {"method": "r²SCAN", "program": "our DFT code", "energy_above_hull_meV_per_atom": 53, "magnetic_order": "none"}, "notes_on_the_results": {"notes": ["Within 1.5 eV of the Fermi level the density of states, per eV and atom and averaged over about 0.1 eV, is highest (0.38) at the lower end of that range. Within 1.5 eV of the Fermi level it is lowest (0.18) at −0.15 eV."]}, "run_times": {"this_property": ["Our DFT code, r²SCAN single point with density of states (16 atoms, 245 k-points, 1,568-point k-mesh for the density of states): 44 s on 16 vCPUs (AMD EPYC)."]}}